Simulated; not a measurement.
{"material": "amorphous In₀.₈Ga₀.₂O₁.₅ on InP", "family": "amorphous insulators on silicon, germanium and other cubic channels", "design": {"channel": "InP", "host": "In", "guest": "Ga", "share": 0.2, "nitrogen": 0}, "what": "one periodic stack of amorphous In₀.₈Ga₀.₂O₁.₅ and InP(001), with two interfaces", "formula": "Ga13In101O111P40", "method": "A stack is periodic, with two abrupt interfaces on InP(001), and has no native oxide, interlayer, hydrogen or fixed charge. Both of the channel's faces end in In. The insulator has just enough extra anions to take the electrons of the faces' cut bonds. The insulator was melted and quenched between the faces by the learned potential PET-MAD, with every mass set to 25 u, under restraints that keep the channel whole, its back bonds free of anions, the anions apart and the film unpolarised. Then r²SCAN relaxed it for up to about eight steps at one k-point, with the channel's inner planes held, and lined up the two sides by the potentials at their atoms. The insulator's edges are medians over 6 cells of the glass alone, which PET-MAD quenched and r²SCAN relaxed. They are from PBE0 with 1/ε∞ of exact exchange, in one snapshot of PET-MAD's zero-point and 300 K vibrations. The channel's edges are HSE06's at r²SCAN's lattice, with the valence edge raised as spin–orbit coupling raises r²SCAN's. The code is our DFT code, but for the channel's lattice and spin–orbit shift and the glass's ε∞, which are VASP's.", "check_against_measurements": {"summary": "This method failed its check, against internal photoemission from one group on 12 channels and photoemission from seven groups on silicon. Between channels, a change in the insulator's conduction edge over the channel's valence edge was 0.68 eV off (root mean square), where 0.5 was allowed and predicting no change gives 0.70. A change of insulator was 0.69 eV off for electrons, against 0.64, and 0.87 for holes, against 0.92. Without silica, both were about twice as far off as predicting no change. Against internal photoemission, the conduction edges of insulators other than silica lay 0.5 eV too low on silicon, on average, and 0.5 eV too high on germanium. Barriers for holes were 0.7 eV too high on average, and Al₂O₃'s and HfO₂'s on silicon 0.9 to 2.3 eV too high. Nine of the alloy channels weren't compared, SiGe among them. The channel's gap, which the barrier for electrons subtracts, is unchecked, as are the density, the permittivity and the bonds.", "properties": {}}, "caveats": ["The potential feels no long-range field, and it sets where the ions near the interface end up, and so the interface's dipole. Melting eight pairs again in r²SCAN moved their mean barriers by up to 0.7 eV, and the standard errors leave that out.", "A stack has a gap if r²SCAN gives it over 0.3 eV at its one k-point. The others are averaged in, and the mean is unsound if they are the majority.", "By our own rule, a cell is partly crystallised if its cations' strongest Bragg peak is over half a perfect crystal's. Glassy ones have 0.15 to 0.4 of it, and some lie between.", "The hybrid's gaps of these glasses can miss those of real films by about 2 eV either way. Silica's is 9.9 eV against a measured 8.9 (Afanas'ev and Stesmans, 2000)."], "this_stack": {"electron_barrier_ev": -0.985, "hole_barrier_ev": 2.453, "r2scan_gap_at_one_k_point_ev": 0.14}, "mean_of_all_stacks": {"electron_barrier_ev": -1.061, "hole_barrier_ev": 2.53, "percent_with_a_gap": 60.0}, "partly_crystallised": false, "strongest_bragg_peak_of_the_cations": 0.184, "mean_atom_of_the_channel_faces": {"bonds_to_insulator_anions": 2.562, "bonds_to_insulator_cations": 0.312, "bonds_along_the_face": 0.0, "share_with_under_four_bonds": 0.0}, "largest_force_left_ev_angstrom": 0.056, "quench_ps": 13.8, "structure_from_learned_potential": {"lattice_angstrom": [[11.81, 0.0, 0.0], [0.0, 11.81, 0.0], [0.0, 0.0, 34.386]], "sites_fractional": [["In", 0.991, 0.0096, 0.4234], ["In", 0.222, 0.2617, 0.4255], ["In", 0.9521, 0.5569, 0.4599], ["In", 0.207, 0.7574, 0.4578], ["In", 0.4764, 0.9856, 0.426], ["In", 0.7901, 0.2732, 0.427], ["In", 0.4891, 0.4903, 0.4294], ["In", 0.7157, 0.743, 0.4398], ["P", 0.0975, 0.3946, 0.3888], ["P", 0.3602, 0.1295, 0.3884], ["P", 0.1231, 0.8642, 0.3944], ["P", 0.3588, 0.6237, 0.3898], ["P", 0.6257, 0.3674, 0.3886], ["P", 0.8731, 0.1312, 0.3802], ["P", 0.6189, 0.8704, 0.3868], ["P", 0.8615, 0.6298, 0.3939], ["In", 0.0086, 0.2584, 0.3424], ["In", 0.2438, 0.9925, 0.3459], ["In", 0.9949, 0.7431, 0.3481], ["In", 0.2442, 0.4966, 0.3462], ["In", 0.4969, 0.2462, 0.3445], ["In", 0.7425, 0.9947, 0.3435], ["In", 0.4901, 0.7376, 0.3459], ["In", 0.7507, 0.5016, 0.3461], ["P", 0.125, 0.125, 0.3005], ["P", 0.375, 0.375, 0.3005], ["P", 0.125, 0.625, 0.3005], ["P", 0.375, 0.875, 0.3005], ["P", 0.625, 0.125, 0.3005], ["P", 0.875, 0.375, 0.3005], ["P", 0.625, 0.625, 0.3005], ["P", 0.875, 0.875, 0.3005], ["In", 0.0, 0.0, 0.2576], ["In", 0.25, 0.25, 0.2576], ["In", 0.0, 0.5, 0.2576], ["In", 0.25, 0.75, 0.2576], ["In", 0.5, 0.0, 0.2576], ["In", 0.75, 0.25, 0.2576], ["In", 0.5, 0.5, 0.2576], ["In", 0.75, 0.75, 0.2576], ["P", 0.125, 0.375, 0.2147], ["P", 0.375, 0.125, 0.2147], ["P", 0.125, 0.875, 0.2147], ["P", 0.375, 0.625, 0.2147], ["P", 0.625, 0.375, 0.2147], ["P", 0.875, 0.125, 0.2147], ["P", 0.625, 0.875, 0.2147], ["P", 0.875, 0.625, 0.2147], ["In", 0.0, 0.25, 0.1717], ["In", 0.25, 0.0, 0.1717], ["In", 0.0, 0.75, 0.1717], ["In", 0.25, 0.5, 0.1717], ["In", 0.5, 0.25, 0.1717], ["In", 0.75, 0.0, 0.1717], ["In", 0.5, 0.75, 0.1717], ["In", 0.75, 0.5, 0.1717], ["P", 0.125, 0.125, 0.1288], ["P", 0.375, 0.375, 0.1288], ["P", 0.125, 0.625, 0.1288], ["P", 0.375, 0.875, 0.1288], ["P", 0.625, 0.125, 0.1288], ["P", 0.875, 0.375, 0.1288], ["P", 0.625, 0.625, 0.1288], ["P", 0.875, 0.875, 0.1288], ["In", 0.9979, 0.0024, 0.0849], ["In", 0.2488, 0.2534, 0.0833], ["In", 0.0084, 0.492, 0.0839], ["In", 0.2515, 0.748, 0.0871], ["In", 0.5041, 0.9996, 0.0858], ["In", 0.7493, 0.2551, 0.0838], ["In", 0.5065, 0.4931, 0.0846], ["In", 0.7472, 0.754, 0.0863], ["P", 0.1249, 0.3704, 0.0375], ["P", 0.397, 0.1405, 0.0448], ["P", 0.134, 0.8786, 0.0436], ["P", 0.3855, 0.6309, 0.0454], ["P", 0.6336, 0.3789, 0.036], ["P", 0.8725, 0.1281, 0.0411], ["P", 0.6406, 0.8902, 0.0421], ["P", 0.8797, 0.6317, 0.0457], ["In", 0.0083, 0.1951, 0.9877], ["In", 0.2778, 0.0032, 0.0082], ["In", 0.0063, 0.7546, 0.0031], ["In", 0.2539, 0.5215, 0.0022], ["In", 0.5054, 0.2585, 0.9872], ["In", 0.7505, 0.0335, 0.987], ["In", 0.5207, 0.7577, 0.0038], ["In", 0.7583, 0.5243, 0.9978], ["In", 0.3103, 0.5022, 0.5886], ["O", 0.1597, 0.1066, 0.9808], ["O", 0.1604, 0.2784, 0.6802], ["O", 0.5773, 0.0748, 0.6731], ["In", 0.6897, 0.1157, 0.8249], ["O", 0.7273, 0.4336, 0.7288], ["O", 0.832, 0.696, 0.4844], ["O", 0.3414, 0.664, 0.4889], ["O", 0.6821, 0.7918, 0.817], ["O", 0.1749, 0.1773, 0.7539], ["O", 0.2616, 0.158, 0.566], ["O", 0.4038, 0.8796, 0.5549], ["In", 0.0529, 0.573, 0.8229], ["O", 0.9479, 0.9518, 0.6155], ["O", 0.7584, 0.1263, 0.6027], ["O", 0.2859, 0.0766, 0.6535], ["O", 0.3401, 0.3774, 0.4548], ["In", 0.7899, 0.3289, 0.5165], ["In", 0.725, 0.8425, 0.7524], ["O", 0.5695, 0.4118, 0.4815], ["O", 0.0943, 0.1401, 0.4506], ["Ga", 0.4441, 0.0925, 0.6436], ["Ga", 0.505, 0.3728, 0.6464], ["Ga", 0.4647, 0.7454, 0.4689], ["O", 0.5438, 0.7043, 0.6712], ["O", 0.8913, 0.3543, 0.8698], ["O", 0.609, 0.6348, 0.5492], ["In", 0.2164, 0.209, 0.6219], ["In", 0.8067, 0.8568, 0.6002], ["O", 0.5951, 0.8419, 0.4833], ["In", 0.8398, 0.7687, 0.8472], ["O", 0.1851, 0.3825, 0.6042], ["In", 0.5928, 0.8794, 0.6645], ["Ga", 0.9731, 0.9761, 0.8297], ["In", 0.0737, 0.6868, 0.5523], ["O", 0.4496, 0.3261, 0.7427], ["In", 0.9031, 0.2953, 0.8115], ["O", 0.241, 0.4773, 0.9439], ["O", 0.1273, 0.591, 0.4613], ["In", 0.2502, 0.0275, 0.7826], ["O", 0.6302, 0.8116, 0.6011], ["O", 0.2786, 0.7928, 0.6708], ["In", 0.5706, 0.6393, 0.611], ["O", 0.698, 0.6699, 0.745], ["Ga", 0.3601, 0.3682, 0.9219], ["In", 0.5351, 0.9996, 0.9268], ["In", 0.5872, 0.8477, 0.5437], ["In", 0.6107, 0.6369, 0.7952], ["O", 0.6327, 0.5153, 0.8787], ["O", 0.9158, 0.8268, 0.9562], ["O", 0.4875, 0.4171, 0.9567], ["O", 0.5874, 0.036, 0.5358], ["O", 0.1452, 0.3203, 0.5113], ["Ga", 0.3799, 0.8031, 0.9328], ["O", 0.9036, 0.0724, 0.9542], ["O", 0.8544, 0.3176, 0.6639], ["O", 0.1147, 0.999, 0.9107], ["O", 0.6443, 0.3134, 0.6357], ["In", 0.8111, 0.5135, 0.8861], ["O", 0.2503, 0.7768, 0.9064], ["In", 0.0396, 0.8113, 0.75], ["O", 0.3723, 0.8641, 0.4535], ["In", 0.2307, 0.1419, 0.9264], ["O", 0.7274, 0.2841, 0.811], ["O", 0.5532, 0.4737, 0.791], ["In", 0.7293, 0.176, 0.6641], ["In", 0.4341, 0.1489, 0.8504], ["O", 0.3647, 0.408, 0.5366], ["O", 0.3775, 0.1693, 0.5015], ["O", 0.2021, 0.6612, 0.8354], ["O", 0.49, 0.4602, 0.5999], ["O", 0.9529, 0.4647, 0.6052], ["O", 0.3391, 0.4295, 0.8134], ["O", 0.2419, 0.4037, 0.7444], ["O", 0.6876, 0.1857, 0.728], ["O", 0.0742, 0.5279, 0.8897], ["O", 0.038, 0.1995, 0.6234], ["O", 0.3968, 0.5177, 0.8917], ["O", 0.5011, 0.8385, 0.9011], ["In", 0.7824, 0.4206, 0.6177], ["In", 0.5496, 0.0637, 0.7396], ["O", 0.3562, 0.2394, 0.9547], ["O", 0.2863, 0.1592, 0.8212], ["In", 0.5199, 0.8601, 0.8416], ["O", 0.9225, 0.2626, 0.7492], ["O", 0.7407, 0.4537, 0.5572], ["O", 0.6027, 0.1202, 0.965], ["O", 0.2241, 0.2864, 0.8906], ["O", 0.031, 0.3178, 0.9451], ["In", 0.4901, 0.4356, 0.8474], ["O", 0.361, 0.613, 0.7456], ["O", 0.3663, 0.0623, 0.732], ["In", 0.2578, 0.5029, 0.4897], ["O", 0.8604, 0.9409, 0.4607], ["O", 0.2181, 0.8587, 0.756], ["In", 0.0106, 0.1814, 0.5001], ["Ga", 0.8635, 0.3745, 0.7144], ["O", 0.5909, 0.1021, 0.4543], ["In", 0.036, 0.3725, 0.6471], ["O", 0.4641, 0.704, 0.8183], ["In", 0.6516, 0.5711, 0.6966], ["O", 0.9353, 0.2724, 0.5472], ["In", 0.3052, 0.7321, 0.7909], ["O", 0.0901, 0.8003, 0.5062], ["O", 0.8609, 0.3975, 0.4652], ["Ga", 0.7637, 0.7742, 0.943], ["In", 0.2181, 0.3054, 0.7982], ["O", 0.4661, 0.2945, 0.8817], ["O", 0.4877, 0.1397, 0.5946], ["O", 0.6664, 0.6622, 0.9702], ["O", 0.0662, 0.3819, 0.8182], ["In", 0.5419, 0.5638, 0.9288], ["O", 0.891, 0.1055, 0.8127], ["O", 0.7033, 0.0044, 0.7786], ["O", 0.5338, 0.1589, 0.796], ["In", 0.2414, 0.6004, 0.8923], ["In", 0.0505, 0.4147, 0.5558], ["O", 0.1055, 0.6205, 0.9844], ["O", 0.5736, 0.8925, 0.7265], ["O", 0.2035, 0.58, 0.6716], ["In", 0.2646, 0.9504, 0.696], ["In", 0.0526, 0.164, 0.7075], ["O", 0.4008, 0.9093, 0.9727], ["O", 0.028, 0.768, 0.6881], ["O", 0.8851, 0.9072, 0.7371], ["O", 0.8825, 0.5953, 0.8357], ["O", 0.16, 0.7519, 0.6034], ["In", 0.5228, 0.2438, 0.4808], ["In", 0.9361, 0.9263, 0.6755], ["Ga", 0.3886, 0.462, 0.7625], ["O", 0.4389, 0.9282, 0.6394], ["O", 0.8856, 0.1003, 0.6907], ["In", 0.6191, 0.3201, 0.7623], ["O", 0.1842, 0.5493, 0.548], ["O", 0.5804, 0.0319, 0.8639], ["O", 0.4333, 0.6768, 0.9578], ["O", 0.8116, 0.179, 0.4821], ["O", 0.8579, 0.5083, 0.9473], ["O", 0.1252, 0.9874, 0.826], ["O", 0.9537, 0.8335, 0.8062], ["In", 0.5547, 0.451, 0.5412], ["In", 0.9269, 0.8693, 0.512], ["In", 0.0627, 0.3444, 0.884], ["O", 0.99, 0.4574, 0.7007], ["In", 0.7957, 0.6183, 0.5379], ["O", 0.6254, 0.266, 0.5368], ["In", 0.3139, 0.247, 0.7129], ["O", 0.903, 0.7386, 0.5661], ["In", 0.0374, 0.493, 0.9514], ["Ga", 0.1405, 0.7201, 0.6559], ["O", 0.3507, 0.9063, 0.8229], ["In", 0.3798, 0.6356, 0.6824], ["In", 0.3328, 0.8197, 0.6071], ["O", 0.3996, 0.2607, 0.6571], ["In", 0.7169, 0.0204, 0.4887], ["O", 0.9613, 0.544, 0.5244], ["In", 0.2304, 0.9254, 0.8704], ["In", 0.4022, 0.0534, 0.5481], ["O", 0.3583, 0.0414, 0.8975], ["O", 0.6873, 0.9082, 0.9489], ["O", 0.092, 0.9914, 0.705], ["O", 0.385, 0.65, 0.6138], ["In", 0.1336, 0.5264, 0.7239], ["O", 0.5683, 0.6412, 0.4509], ["O", 0.0806, 0.6385, 0.7659], ["O", 0.7798, 0.6983, 0.8979], ["O", 0.9808, 0.0374, 0.5332], ["Ga", 0.6304, 0.1471, 0.573], ["In", 0.8348, 0.0909, 0.7494], ["O", 0.7684, 0.9087, 0.5391], ["Ga", 0.9665, 0.9592, 0.9245], ["O", 0.4916, 0.4877, 0.6834], ["In", 0.9354, 0.1084, 0.5867], ["Ga", 0.2849, 0.2702, 0.5287], ["O", 0.7694, 0.8684, 0.6612], ["O", 0.9028, 0.9259, 0.8757], ["O", 0.713, 0.5679, 0.6396]]}, "structure_after_r2scan": {"lattice_angstrom": [[11.81, 0.0, 0.0], [0.0, 11.81, 0.0], [0.0, 0.0, 34.386]], "sites_fractional": [["In", 0.9843, 0.0056, 0.422], ["In", 0.2191, 0.2551, 0.4248], ["In", 0.9539, 0.5508, 0.4585], ["In", 0.2106, 0.748, 0.4545], ["In", 0.4733, 0.9854, 0.4258], ["In", 0.7851, 0.2696, 0.4264], ["In", 0.4968, 0.497, 0.4279], ["In", 0.7234, 0.7496, 0.438], ["P", 0.0969, 0.3934, 0.3896], ["P", 0.358, 0.1272, 0.3874], ["P", 0.1205, 0.8626, 0.394], ["P", 0.3574, 0.623, 0.3899], ["P", 0.6252, 0.3666, 0.388], ["P", 0.8706, 0.1314, 0.3794], ["P", 0.6177, 0.8728, 0.3866], ["P", 0.8633, 0.6295, 0.3935], ["In", 0.0086, 0.2582, 0.3424], ["In", 0.2411, 0.9903, 0.3454], ["In", 0.9946, 0.7424, 0.3473], ["In", 0.2429, 0.4948, 0.3464], ["In", 0.4955, 0.2452, 0.3442], ["In", 0.7414, 0.9942, 0.343], ["In", 0.4896, 0.7379, 0.3461], ["In", 0.7515, 0.5017, 0.3459], ["P", 0.125, 0.125, 0.3005], ["P", 0.375, 0.375, 0.3005], ["P", 0.125, 0.625, 0.3005], ["P", 0.375, 0.875, 0.3005], ["P", 0.625, 0.125, 0.3005], ["P", 0.875, 0.375, 0.3005], ["P", 0.625, 0.625, 0.3005], ["P", 0.875, 0.875, 0.3005], ["In", 0.0, 0.0, 0.2576], ["In", 0.25, 0.25, 0.2576], ["In", 0.0, 0.5, 0.2576], ["In", 0.25, 0.75, 0.2576], ["In", 0.5, 0.0, 0.2576], ["In", 0.75, 0.25, 0.2576], ["In", 0.5, 0.5, 0.2576], ["In", 0.75, 0.75, 0.2576], ["P", 0.125, 0.375, 0.2147], ["P", 0.375, 0.125, 0.2147], ["P", 0.125, 0.875, 0.2147], ["P", 0.375, 0.625, 0.2147], ["P", 0.625, 0.375, 0.2147], ["P", 0.875, 0.125, 0.2147], ["P", 0.625, 0.875, 0.2147], ["P", 0.875, 0.625, 0.2147], ["In", 0.0, 0.25, 0.1717], ["In", 0.25, 0.0, 0.1717], ["In", 0.0, 0.75, 0.1717], ["In", 0.25, 0.5, 0.1717], ["In", 0.5, 0.25, 0.1717], ["In", 0.75, 0.0, 0.1717], ["In", 0.5, 0.75, 0.1717], ["In", 0.75, 0.5, 0.1717], ["P", 0.125, 0.125, 0.1288], ["P", 0.375, 0.375, 0.1288], ["P", 0.125, 0.625, 0.1288], ["P", 0.375, 0.875, 0.1288], ["P", 0.625, 0.125, 0.1288], ["P", 0.875, 0.375, 0.1288], ["P", 0.625, 0.625, 0.1288], ["P", 0.875, 0.875, 0.1288], ["In", 0.998, 0.0022, 0.085], ["In", 0.2504, 0.252, 0.0833], ["In", 0.0066, 0.4929, 0.084], ["In", 0.2517, 0.7484, 0.0868], ["In", 0.5045, 0.9992, 0.0853], ["In", 0.7493, 0.2539, 0.0845], ["In", 0.5037, 0.4951, 0.0852], ["In", 0.7474, 0.7543, 0.0855], ["P", 0.1225, 0.3693, 0.0364], ["P", 0.3987, 0.1417, 0.043], ["P", 0.1359, 0.881, 0.0418], ["P", 0.3812, 0.6274, 0.0436], ["P", 0.6312, 0.3795, 0.0362], ["P", 0.8737, 0.1294, 0.0404], ["P", 0.642, 0.8914, 0.0401], ["P", 0.8784, 0.6293, 0.0426], ["In", 0.013, 0.1988, 0.9879], ["In", 0.278, 0.007, 0.0056], ["In", 0.0101, 0.7537, 0.0023], ["In", 0.2479, 0.5169, 0.0], ["In", 0.5134, 0.2592, 0.9869], ["In", 0.7547, 0.0382, 0.9855], ["In", 0.5199, 0.7538, 0.0047], ["In", 0.7478, 0.5226, 0.9957], ["In", 0.3076, 0.4996, 0.5884], ["O", 0.1696, 0.1219, 0.978], ["O", 0.1577, 0.2671, 0.68], ["O", 0.5763, 0.0699, 0.6722], ["In", 0.6941, 0.1151, 0.8246], ["O", 0.7269, 0.429, 0.728], ["O", 0.8316, 0.6955, 0.4842], ["O", 0.3471, 0.6556, 0.4868], ["O", 0.6882, 0.7936, 0.8186], ["O", 0.1696, 0.1707, 0.7557], ["O", 0.2582, 0.1532, 0.5663], ["O", 0.4001, 0.877, 0.5547], ["In", 0.0539, 0.5729, 0.8221], ["O", 0.947, 0.9497, 0.6145], ["O", 0.7563, 0.1257, 0.6015], ["O", 0.2826, 0.0629, 0.6503], ["O", 0.3454, 0.3637, 0.4539], ["In", 0.7836, 0.324, 0.5156], ["In", 0.7216, 0.8354, 0.755], ["O", 0.5669, 0.416, 0.4812], ["O", 0.0884, 0.1362, 0.449], ["Ga", 0.4417, 0.085, 0.6433], ["Ga", 0.5, 0.3669, 0.6469], ["Ga", 0.4674, 0.7442, 0.4678], ["O", 0.5417, 0.7005, 0.6723], ["O", 0.882, 0.3595, 0.8669], ["O", 0.6065, 0.6293, 0.5492], ["In", 0.2156, 0.2037, 0.6223], ["In", 0.8064, 0.8531, 0.5986], ["O", 0.5898, 0.8452, 0.4837], ["In", 0.847, 0.7765, 0.848], ["O", 0.1849, 0.3786, 0.6041], ["In", 0.594, 0.8744, 0.6645], ["Ga", 0.9795, 0.9822, 0.83], ["In", 0.0718, 0.6832, 0.5509], ["O", 0.4482, 0.3231, 0.7409], ["In", 0.9031, 0.2962, 0.809], ["O", 0.2624, 0.4758, 0.9406], ["O", 0.132, 0.5817, 0.4594], ["In", 0.2531, 0.0223, 0.7823], ["O", 0.6293, 0.8055, 0.601], ["O", 0.2749, 0.7888, 0.67], ["In", 0.5695, 0.6342, 0.6114], ["O", 0.6945, 0.6626, 0.7487], ["Ga", 0.3953, 0.3906, 0.9237], ["In", 0.538, 0.9974, 0.9269], ["In", 0.5843, 0.8453, 0.5442], ["In", 0.6284, 0.6253, 0.8039], ["O", 0.6359, 0.5397, 0.8649], ["O", 0.9211, 0.8274, 0.9547], ["O", 0.5296, 0.4308, 0.9501], ["O", 0.5853, 0.0329, 0.5365], ["O", 0.143, 0.3174, 0.5103], ["Ga", 0.3804, 0.804, 0.9324], ["O", 0.9099, 0.0767, 0.9533], ["O", 0.8534, 0.3139, 0.663], ["O", 0.1209, 0.9971, 0.9122], ["O", 0.6403, 0.3098, 0.6357], ["In", 0.8103, 0.5192, 0.8827], ["O", 0.2533, 0.7767, 0.9047], ["In", 0.0383, 0.8098, 0.7493], ["O", 0.3706, 0.8573, 0.4507], ["In", 0.2356, 0.1582, 0.9236], ["O", 0.7296, 0.2831, 0.8085], ["O", 0.5473, 0.474, 0.787], ["In", 0.7277, 0.173, 0.6632], ["In", 0.4417, 0.1509, 0.8504], ["O", 0.3614, 0.4028, 0.5359], ["O", 0.3712, 0.1649, 0.5014], ["O", 0.2057, 0.6539, 0.8348], ["O", 0.4854, 0.4544, 0.6002], ["O", 0.9509, 0.4598, 0.6046], ["O", 0.3326, 0.4299, 0.8125], ["O", 0.2372, 0.3937, 0.7449], ["O", 0.6863, 0.1822, 0.7266], ["O", 0.072, 0.5264, 0.8898], ["O", 0.0371, 0.1996, 0.6201], ["O", 0.4095, 0.5339, 0.8887], ["O", 0.503, 0.8359, 0.8999], ["In", 0.7798, 0.4183, 0.6177], ["In", 0.5493, 0.0613, 0.739], ["O", 0.3678, 0.2571, 0.951], ["O", 0.3103, 0.1583, 0.814], ["In", 0.5219, 0.8588, 0.8407], ["O", 0.9205, 0.2582, 0.7472], ["O", 0.7398, 0.4497, 0.5571], ["O", 0.6068, 0.1238, 0.9626], ["O", 0.1931, 0.2579, 0.8754], ["O", 0.0326, 0.3235, 0.9445], ["In", 0.4841, 0.4419, 0.8436], ["O", 0.3436, 0.6058, 0.7441], ["O", 0.3654, 0.059, 0.7302], ["In", 0.2615, 0.4954, 0.4891], ["O", 0.8484, 0.934, 0.4583], ["O", 0.2189, 0.8547, 0.7556], ["In", 0.0058, 0.1778, 0.4987], ["Ga", 0.8635, 0.3727, 0.7132], ["O", 0.5816, 0.1072, 0.4542], ["In", 0.0359, 0.368, 0.6464], ["O", 0.4722, 0.7055, 0.8143], ["In", 0.6464, 0.5688, 0.6991], ["O", 0.9317, 0.2685, 0.5455], ["In", 0.3088, 0.7288, 0.7912], ["O", 0.0844, 0.7915, 0.5032], ["O", 0.8549, 0.3947, 0.4644], ["Ga", 0.7689, 0.7796, 0.9428], ["In", 0.2137, 0.2984, 0.8035], ["O", 0.4644, 0.3043, 0.8788], ["O", 0.484, 0.1361, 0.5946], ["O", 0.6691, 0.6689, 0.9677], ["O", 0.0601, 0.3863, 0.8151], ["In", 0.5558, 0.5892, 0.9225], ["O", 0.8934, 0.1068, 0.8115], ["O", 0.7032, 0.0012, 0.7788], ["O", 0.5407, 0.1596, 0.7946], ["In", 0.242, 0.5992, 0.8931], ["In", 0.0477, 0.4105, 0.555], ["O", 0.1076, 0.621, 0.9786], ["O", 0.5758, 0.8904, 0.7262], ["O", 0.2003, 0.5747, 0.6707], ["In", 0.2606, 0.9458, 0.6958], ["In", 0.0494, 0.16, 0.7099], ["O", 0.4021, 0.917, 0.9692], ["O", 0.0262, 0.7651, 0.6871], ["O", 0.8802, 0.9005, 0.7361], ["O", 0.884, 0.6034, 0.8338], ["O", 0.1573, 0.7471, 0.6026], ["In", 0.5019, 0.2534, 0.4757], ["In", 0.9336, 0.9223, 0.6747], ["Ga", 0.3832, 0.457, 0.7613], ["O", 0.4413, 0.921, 0.6387], ["O", 0.8841, 0.0956, 0.6898], ["In", 0.6162, 0.3168, 0.7616], ["O", 0.1829, 0.546, 0.5473], ["O", 0.5831, 0.0319, 0.8632], ["O", 0.4374, 0.6792, 0.9564], ["O", 0.8082, 0.174, 0.481], ["O", 0.8445, 0.5032, 0.9439], ["O", 0.1311, 0.9966, 0.8271], ["O", 0.9604, 0.8405, 0.8059], ["In", 0.5528, 0.4452, 0.5416], ["In", 0.9215, 0.8634, 0.5096], ["In", 0.0495, 0.3443, 0.8836], ["O", 0.9924, 0.4526, 0.7001], ["In", 0.794, 0.6134, 0.5368], ["O", 0.6188, 0.2651, 0.536], ["In", 0.309, 0.2422, 0.7149], ["O", 0.9008, 0.7313, 0.5661], ["In", 0.0202, 0.4968, 0.9511], ["Ga", 0.1376, 0.7146, 0.6551], ["O", 0.3514, 0.903, 0.8229], ["In", 0.3763, 0.6324, 0.6818], ["In", 0.3295, 0.8175, 0.6069], ["O", 0.3944, 0.2534, 0.6577], ["In", 0.7075, 0.0199, 0.4881], ["O", 0.9605, 0.5393, 0.5227], ["In", 0.2347, 0.9303, 0.8716], ["In", 0.4001, 0.0509, 0.5476], ["O", 0.3618, 0.05, 0.8964], ["O", 0.6954, 0.9153, 0.9455], ["O", 0.0887, 0.9868, 0.7051], ["O", 0.384, 0.6477, 0.6134], ["In", 0.1361, 0.5229, 0.7247], ["O", 0.5747, 0.6481, 0.4473], ["O", 0.0735, 0.637, 0.7647], ["O", 0.7813, 0.7015, 0.8974], ["O", 0.9769, 0.0321, 0.5311], ["Ga", 0.6261, 0.1479, 0.5727], ["In", 0.8313, 0.0855, 0.7484], ["O", 0.7665, 0.9041, 0.5387], ["Ga", 0.9728, 0.9618, 0.9248], ["O", 0.487, 0.4846, 0.683], ["In", 0.9338, 0.1049, 0.585], ["Ga", 0.2797, 0.2648, 0.5294], ["O", 0.7695, 0.8644, 0.6592], ["O", 0.9082, 0.9317, 0.8755], ["O", 0.7083, 0.5617, 0.6415]]}, "definitions": "The barrier for holes is the channel's valence edge less the insulator's, and that for electrons is the insulator's conduction edge less the channel's. By our own rule, the glass's valence edge passes over one filled level for every 20 anions, which in oxides usually puts it 0.2 to 0.7 eV under the highest, and with nitrogen can put it further. Its conduction edge passes over up to as many empty levels that are spread over fewer than ten atoms.", "run_times": ["r²SCAN and HSE06 on the channel's crystal in our DFT code (8 atoms): 28 s on 16 vCPUs (AMD EPYC).", "melt, quench and vibrations of the glass with PET-MAD, 6 runs (115 atoms): 1,125 to 2,936 s each on 4 vCPUs (AMD EPYC, Intel Xeon).", "r²SCAN relaxation of the glass in our DFT code, 6 runs (115 atoms): 161 to 411 s each on 16 vCPUs (AMD EPYC, Intel Xeon).", "levels of the glass in our DFT code, once with HSE06 and twice with dielectric-dependent PBE0, 6 runs (115 atoms): 314 to 656 s each on 16 vCPUs (AMD EPYC, Intel Xeon).", "melt and quench of the insulator on the channel with PET-MAD, 10 runs (265 atoms): 1,167 to 1,641 s each on 16 vCPUs (AMD EPYC).", "r²SCAN relaxation of the stack in our DFT code, 10 runs (265 atoms): 251 to 533 s each on 16 vCPUs (AMD EPYC, Intel Xeon)."]}